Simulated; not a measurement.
{"formula": "HfTi2Ga4", "space_group": "I4/mmm", "property": "Bader charges", "method": {"name": "r²SCAN, with Bader's analysis of the density", "program": "our DFT code", "known_error": "In our tests on over 100 crystals, our DFT code's and VASP's mean charges of an element differed by 0.01 e in the median, and by about 0.3 e at most, in perchlorates, where our DFT code's match a calculation with all the electrons."}, "notes": ["A Bader charge is not an oxidation state: in a salt it's usually smaller, and in an alloy it also counts how the atoms share the space.", "Our own script averages the atoms' charges, and gives any maximum of the density on a bond between two like atoms of a non-metal or metalloid to those atoms.", "Electrons between the atoms, as in an electride, count as an atom's unless the density has a maximum there.", "The values leave out spin–orbit coupling."], "values": {"mean_charges_e": {"Hf": 1.41, "Ti": 1.06, "Ga": -0.88}, "mean_basin_volumes_Å3": {"Hf": 16.3, "Ti": 11.4, "Ga": 18.9}}, "structure": {"cell": {"a": 6.493, "c": 5.429}, "sites": [["Hf", "2a", 0, 0, 0], ["Ti", "4d", 0, 0.5, 0.25], ["Ga", "8h", 0.3045, 0.3045, 0]], "relaxed_in": "r²SCAN", "starting_structure": "a calculated one from the Alexandria database"}, "ground_state": {"method": "r²SCAN", "program": "our DFT code", "energy_above_hull_meV_per_atom": 8, "magnetic_order": "none"}, "run_times": {"this_property": ["Our DFT code, r²SCAN single point with Bader charges (7 atoms, 9×9×9 k-mesh): 21 s on 4 vCPUs (AMD EPYC)."]}}